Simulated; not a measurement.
{"formula": "Rb3Lu(PO4)2", "space_group": "P-3m1", "property": "dielectric response", "method": {"name": "r²SCAN perturbation theory, at 0 K", "program": "dft", "known_error": "In our tests against measurements, in r²SCAN, electronic permittivities of main-group and closed-shell compounds were typically 4% too high (65 crystals), and static ones under 20 were 4% off (85, mostly measured at room temperature)."}, "notes": ["The indices and the reflectance, at normal incidence, hold well below the gap and above the vibrations, and the polarisability is by Clausius and Mossotti's relation. A single permittivity is a mean over directions, and the single index and the reflectance follow from the mean electronic permittivity. The principal indices are listed lowest first, and the birefringence is their spread.", "Tensors have x along a and y in the plane of a and b, and a Born tensor is that of the atom at its site's listed position, with a row for each direction of the field. An element's sites are numbered in the structure's order.", "The listed frequencies are harmonic, at Γ and transverse, with each degenerate set given once, and a negative one is imaginary. Stability away from Γ wasn't calculated.", "The remaining notes are on the crystal's structure and ground state.", "The gap in r²SCAN is typically 20 to 30% too narrow, by our tests."], "caution": "Some of these results are doubtful; see the notes after them.", "values": {"static_permittivity": 10.6, "electronic_permittivity": 2.67, "ionic_permittivity": 7.92, "refractive_index": 1.63, "principal_refractive_indices": [1.61, 1.645, 1.645], "birefringence": 0.035, "reflectance_below_the_gap": 0.058, "electronic_polarisability_Å3_per_formula_unit": 19.0, "static_permittivity_tensor": [[11.4, 0, 0], [0, 11.4, 0], [0, 0, 8.87]], "electronic_permittivity_tensor": [[2.71, 0, 0], [0, 2.71, 0], [0, 0, 2.59]], "born_charges_e": [{"site": "Rb1", "mean": 1.28, "tensor": [[1.26, 0, 0], [0, 1.26, 0], [0, 0, 1.34]]}, {"site": "Rb2", "mean": 1.24, "tensor": [[1.23, 0, 0], [0, 1.23, 0], [0, 0, 1.27]]}, {"site": "Lu", "mean": 4.04, "tensor": [[4.28, 0, 0], [0, 4.28, 0], [0, 0, 3.58]]}, {"site": "P", "mean": 3.6, "tensor": [[3.74, 0, 0], [0, 3.74, 0], [0, 0, 3.33]]}, {"site": "O1", "mean": -1.67, "tensor": [[-1.28, 0, 0], [0, -1.28, 0], [0, 0, -2.43]]}, {"site": "O2", "mean": -1.95, "tensor": [[-2.55, 0.69, -0.74], [0.69, -1.75, 0.43], [-0.6, 0.35, -1.54]]}], "infrared_active_frequencies_cm-1": [42, 70, 96, 109, 134, 194, 214, 385, 530, 576, 972, 974, 1091], "permittivity_that_each_adds": [2.77, 0.73, 0.68, 0.34, 0.01, 2.22, 0.51, 0.04, 0.05, 0.06, 0.03, 0.4, 0.1], "other_optical_frequencies_cm-1": [-23, 84, 122, 163, 188, 204, 222, 411, 549, 578, 977, 996, 1146], "highest_polar_longitudinal_frequency_cm-1": 1162}, "structure": {"cell": {"a": 5.644, "c": 8.08}, "sites": [["Rb", "1a", 0, 0, 0], ["Rb", "2d", "1/3", "2/3", 0.2467], ["Lu", "1b", 0, 0, 0.5], ["P", "2d", "1/3", "2/3", 0.7221], ["O", "2d", "1/3", "2/3", 0.9097], ["O", "6i", 0.1841, 0.8159, 0.6563]], "relaxed_in": "r²SCAN", "starting_structure": "a calculated one from the Materials Project"}, "ground_state": {"method": "r²SCAN", "program": "dft", "energy_above_hull_meV_per_atom": 0, "magnetic_order": "none"}, "notes_on_the_results": {"notes": ["Of the 7.92 that the ions add to the mean permittivity, 2.77 comes from the vibration at 42 cm⁻¹ (kinetic energy 85% Rb), 2.22 from that at 194 cm⁻¹ (51% O, 33% Lu and 11% P) and 0.73 from that at 70 cm⁻¹ (92% Rb).", "The lowest optical vibration's kinetic energy is 72% O and 25% Rb, and the highest one's 58% O and 42% P.", "The lowest frequency is too near zero to tell whether the crystal would distort, since for such a vibration a real one under 28 cm⁻¹ can't be told from an imaginary one.", "By site, the lowest vibration's kinetic energy is 60% O2, 25% Rb2 and 12% O1.", "The structure's symmetry forbids piezoelectricity."]}, "run_times": {"this_property": ["r²SCAN DFPT Γ-point phonons, permittivity and Born charges with their ground state (14 atoms, 48 k-points, further k-points of its own for the field's response): 26 s on 16 vCPUs (AMD EPYC)."]}}